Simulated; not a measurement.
{"formula": "Ba2IrO4", "space_group": "P2_1/c", "property": "altermagnetism and spin splitting", "method": {"name": "r²SCAN", "program": "dft", "known_error": "Its classing of a given order agreed with a second analysis for all 137 antiferromagnets in our tests, so it is as sure as the calculated order and structure."}, "notes": ["In the calculated order, spins are opposed in all of the Ir–Ir pairs at 4.68 Å and in none at 4.83 Å. The real crystal's pattern can be another.", "The values leave out spin–orbit coupling.", "The remaining notes are on the crystal's structure and ground state.", "With spin–orbit coupling a gap in r²SCAN is usually too narrow, so it needn't be nearer the real one than the gap without.", "The magnetic orders were compared without spin–orbit coupling, which is strong on Ir, and can change which is lowest.", "r²SCAN can choose the wrong magnetic order, or give one to a crystal that really has none."], "caution": "The crystal's structure or ground state is in some doubt; see the notes after the results.", "structure": {"cell": {"a": 6.576, "b": 7.483, "c": 11.826, "beta": 118.47}, "sites": [["Ba", "4e", 0.0013, 0.0411, 0.2798], ["Ba", "4e", 0.3529, 0.6757, 0.5816], ["Ir", "4e", 0.3328, 0.1953, 0.5868], ["O", "4e", 0.0631, 0.2424, 0.0981], ["O", "4e", 0.2485, 0.1524, 0.938], ["O", "4e", 0.3493, 0.6931, 0.8716], ["O", "4e", 0.3775, 0.5026, 0.1951]], "relaxed_in": "r²SCAN", "starting_structure": "a guess, made by putting other elements into another crystal's structure, and relaxing or resizing it with learned potentials"}, "values": {"is_altermagnet": false, "largest_spin_moment_within_a_sphere_μB": 1.15, "best_other_order_less_best_altermagnet_meV_per_magnetic_atom": -6.2}, "measured": ["Measured on Ba2IrO4 (I4/mmm): ordered moment 0.34 μB (for Ir, muon spin rotation)."], "ground_state": {"method": "r²SCAN", "program": "dft", "energy_above_hull_meV_per_atom": 67, "magnetic_order": "antiferromagnetic"}, "notes_on_the_results": {"notes": ["It isn't an altermagnet, since a translation takes one spin's atoms to the other's, which makes the two spins' bands the same at every k-point. Of the orders that were searched, the best altermagnet lies 6.2 meV per Ir higher. That compares the best order of each sort on the structure and k-points of the search's rougher runs, and so leaves out what each gains by relaxing.", "The remaining notes are on the crystal's structure and ground state.", "Another structure of this formula, one built by analogy with a form of Sr₂IrO₄, in space group I4_1/acd, lies 55 meV per atom below the crystal.", "Another structure of this formula, one from the Materials Project in space group I4/mmm, lies 53 meV per atom below the crystal.", "The ground state's band edges weren't searched for again with spin–orbit coupling, so its gap with that may be too wide.", "Without a U, the gap in r²SCAN of a compound with moments on an open d shell can be several times too narrow."]}}